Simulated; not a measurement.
{"formula": "Cs6O2BrCl", "space_group": "R3", "property": "relaxed structure and formation energy", "method": {"name": "r²SCAN+rVV10", "program": "dft"}, "notes": ["The hull is built from a list of measured and predicted phases of these elements, in the same method. Most of those were relaxed by a learned potential and then loosely by DFT, which in a few left the potential's cell as it was.", "A label such as Cs1 counts that element's sites, in the structure's order.", "The formation energy is relative to bcc Cs, O₂ molecules, solid Br₂ and Cl₂ molecules.", "Our list of phases has no other structure of this formula, so none was compared."], "caution": "Some of these results are doubtful; see the notes after them.", "structure": {"cell": {"a": 8.116, "c": 18.882}, "sites": [["Cs", "9b", 0.0046, 0.4283, 0], ["Cs", "9b", 0.0071, 0.5631, 0.501], ["O", "3a", 0, 0, 0.2404], ["O", "3a", 0, 0, 0.7389], ["Br", "3a", 0, 0, 0.4978], ["Cl", "3a", 0, 0, 0.9925]], "relaxed_in": "r²SCAN+rVV10", "before_relaxation": {"source": "a calculated one from the Alexandria database", "space_group": "R3", "cell": {"a": 8.287, "c": 20.044}, "sites": [["Cs", "9b", 0.0024, 0.4241, 0], ["Cs", "9b", 0.0072, 0.5653, 0.502], ["O", "3a", 0, 0, 0.2353], ["O", "3a", 0, 0, 0.7338], ["Br", "3a", 0, 0, 0.4885], ["Cl", "3a", 0, 0, 0.9774]]}}, "values": {"formation_energy_eV_per_atom": -1.551, "energy_above_hull_meV_per_atom": 73, "cohesive_energy_eV_per_atom": 2.87, "band_gap_eV": 1.01, "gap_is_direct": true, "least_direct_gap_eV": 1.01, "density_g_per_cm3": 4.37, "volume_Å3_per_atom": 35.91, "magnetic_order": "none", "dimensions_of_bonding": 3, "is_polar": true, "nearest_neighbours_Å": {"Cs–O": 2.8, "Cs–Cl": 3.46, "Cs–Br": 3.58}, "neighbours": {"Cs1": "2 O at 2.80 and 2.96 Å (155° apart), 1 Cl at 3.46 Å, 8 Cs at 3.88 to 4.24 Å and 2 Br at 3.92 and 4.02 Å", "Cs2": "2 O at 2.80 and 2.96 Å (159° apart), 1 Br at 3.58 Å, 2 Cl at 3.80 and 4.11 Å and 6 Cs at 3.88 to 4.06 Å", "O1": "6 Cs (3 at 2.80 and 3 at 2.96 Å)", "O2": "6 Cs (3 at 2.80 and 3 at 2.96 Å)", "Br": "9 Cs (3 at 3.58, 3 at 3.92 and 3 at 4.02 Å)", "Cl": "9 Cs (3 at 3.46, 3 at 3.80 and 3 at 4.11 Å)"}, "lowest_mixture_of_other_formulas": [{"formula": "Cs3OBr", "space_group": "P6_3/mmc", "share_of_atoms": 0.5, "formation_energy_eV_per_atom": -1.576, "structure_is_from": "the Materials Project"}, {"formula": "Cs3OCl", "space_group": "Pnma", "share_of_atoms": 0.5, "formation_energy_eV_per_atom": -1.672, "structure_is_from": "the Materials Project"}], "energy_above_that_mixture_meV_per_atom": 73}, "notes_on_the_results": {"notes": ["DFT reaches this structure both by itself and after a learned potential has taken the relaxation's first steps. No distortion of lower symmetry was looked for, except any that an order of spins or orbitals brings, so the crystal may be unstable against one.", "No moments survive from a start with parallel spins.", "The band gap is direct, at Γ.", "At its size, the gap in r²SCAN+rVV10 is typically 20 to 40% too narrow, by our tests, and can be under half the real one."], "on_the_method": {"known_error": "On compounds with a large volume per atom in our tests, it missed measured formation enthalpies by 0.06 eV per atom and volumes by 1.7% on average. Its competing phases and elements may have used any of our builds. Put on one zero, their energies agreed within 0.13 meV per atom in nine of ten, but about one magnetic run in fifty ended in another state."}}, "run_times": {"relaxation_and_ground_state": ["The learned potential PET-MAD, first guess at the structure, which DFT may not use (10 atoms): 10 s on 4 vCPUs (AMD EPYC).", "r²SCAN+rVV10 single point, 2 runs (10 atoms, 3×3×3 k-mesh, spin-polarised): 23 to 26 s each on 4 vCPUs (Intel Xeon).", "r²SCAN+rVV10 relaxation, 2 runs (10 atoms, 3×3×3 k-mesh): 29 s (5 steps) and 40 s (7 steps) on 4 vCPUs (Intel Xeon).", "r²SCAN+rVV10 relaxation (10 atoms, 5×5×5 k-mesh, 2 steps): 8 s on 16 vCPUs (Intel Xeon).", "r²SCAN+rVV10 single point with band energies (10 atoms, 3×3×3 k-mesh, bands at 46 k-points): 11 s on 16 vCPUs (Intel Xeon).", "r²SCAN+rVV10 single point with band energies (10 atoms, 3×3×3 k-mesh, bands at 3 k-points): 12 s on 4 vCPUs (Intel Xeon).", "Together these used 14 vCPU-minutes."]}}